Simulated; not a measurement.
{"material": "amorphous SiO₂/largely crystalline HfO₂ with an oxide layer of 75% Y and 25% Eu", "family": "dipole layers between amorphous silica and largely crystalline hafnia", "design": {"dopant": "Y", "codopant": "Eu", "share": 25}, "added_cations_1e14_per_cm2": {"Eu": 1.81, "Y": 5.44}, "method": "Learned potentials made this structure. NEP89 quenched the two films, and PET-MAD relaxed them, and then, with every mass set to 25 u, melted the middle of the stack at 5000 K, held it at 3200 K for 4.5 ps, cooled it to 1400 K in 9 ps and then to 100 K, and relaxed it. r²SCAN in VASP at 420 eV (PAW, Γ point, dipole correction) then relaxed it for up to 12 steps, towards 0.12 eV/Å. Atoms tagged 0 stayed where the potentials put them, and those tagged 2 moved as one body. A threshold shift is the vacuum step of a blank, which is the same stack with a layer of HfO₂, less this stack's. The learned potential is poor for open 4f shells, so it melted Y in place of Eu, and only the DFT relaxation tells the two apart. There Eu is trivalent, with its 4f electrons held in the core, so their levels are left out of the gap. Our DFT code has no PAW file of Eu, Gd or Yb with 4f in the core, so VASP calculated these cells. The undoped ones are our DFT code's.", "check_against_measurements": "This method missed its check: for six elements, differences between mean shifts were 0.32 V off, where 0.25 was allowed and predicting no change gives 0.44. That supports a large change's direction, and not its size. The other quantities are unchecked. No measured shift was compared for Eu. Measured with Y alone, in other stacks: −0.14 V for 0.1 nm of its oxide, and −0.22 V for 0.7 nm (Zheng et al., IEEE Transactions on Electron Devices, 2022).", "limits": "There is no silicon channel, gate metal or fixed charge, and the layer was put at the interface by hand. The potentials have no explicit long-range electrostatics. PET-MAD's energies favour large dipoles more than r²SCAN's do, so it probably exaggerates differences between layers. The slab's free faces can set its gap. The melt's height is fixed by an assumed volume for each oxide, which the added thickness mostly repeats.", "note": "This is one small glass. Its step scatters from glass to glass by 0.6 to 1.2 V, depending on the layer, so only the mean of many is a prediction. A state's shares are of its weight inside VASP's PAW spheres, and another division would give other shares.", "zero_of_the_shifts": "The blank only adds HfO₂ to HfO₂, which should shift nothing, yet its vacuum step lies 0.26 ± 0.05 V from that of the stack with no layer, for an unknown cause. So the zero of these shifts is unsure by about that much, and those from the blank were mostly more negative than the measured ones.", "threshold_shift_of_all_cells_V": {"mean": -0.601, "standard_error": 0.073, "cells": 128, "mean_from_the_stack_with_no_layer": -0.336}, "r2SCAN": {"vacuum_step_hafnia_less_silica_eV": -1.432, "slab_gap_eV": 4.231, "highest_filled_state_shares": {"Si": 0.01, "O": 0.94, "Hf": 0.0, "Y": 0.05, "Eu": 0.01}, "lowest_empty_state_shares": {"Si": 0.0, "O": 0.19, "Hf": 0.8, "Y": 0.01, "Eu": 0.0}, "threshold_shift_V": -0.71, "largest_force_left_eV_per_angstrom": 0.077, "dopants": {"Eu": {"effective_coordination_number": 5.71, "oxygen_bond_angstrom": 2.301, "share_of_its_oxygens_on_Si": 0.75, "share_of_its_oxygens_on_Hf": 0.42}, "Y": {"effective_coordination_number": 4.64, "oxygen_bond_angstrom": 2.243, "share_of_its_oxygens_on_Si": 0.62, "share_of_its_oxygens_on_Hf": 0.55}}, "Si_O_Si_bridges": 36, "oxygens_on_one_Si": 24, "O_O_bonds": 0}, "structure_from_the_learned_potentials": {"cell_angstrom": [10.5, 10.5, 29.0], "elements": "Si Si O O O Si O Si Si O O Si O O Si O O O O O O Si O O Si Si Si Si O O O Si O O O O Si O Si O O O O O Si O O O Si O O Si O Si O O Si O O O Si O Si O O O O O Si O Si O Hf O Hf O O O O O O O O O Hf Hf Hf Hf O O O O O O O Hf Hf Hf O O O O O Hf Hf O O O O Hf O Hf O O O Hf O Hf Hf O Hf O O Hf O O O O Hf Hf Hf O Hf O O O O O Hf O Hf O O O O O O Y O O O O Y Eu O O O Y O Y Y Eu Y O", "tags": "11010011101110000100101101000010011000100000001101111100010111110011101111111111112121212122211211222122222122221212212212121221212111212111122211111111111111111111", "positions_angstrom": [[10.105, 3.595, 15.16], [5.665, 7.517, 9.383], [6.332, 1.3, 5.057], [10.178, 5.963, 10.493], [5.314, 8.679, 8.264], [4.929, 1.329, 5.91], [7.22, 8.41, 13.247], [7.624, 4.004, 10.385], [0.736, 10.26, 11.426], [9.841, 3.925, 6.784], [6.045, 3.878, 10.477], [4.432, 6.44, 15.127], [2.896, 2.626, 10.13], [1.359, 10.039, 5.303], [8.41, 9.022, 7.251], [3.289, 8.158, 5.484], [5.456, 6.79, 6.28], [7.88, 5.375, 11.421], [3.045, 9.826, 7.496], [9.927, 9.384, 6.822], [4.446, 6.539, 9.86], [8.284, 3.799, 7.245], [0.795, 1.402, 11.167], [8.238, 0.72, 14.272], [10.483, 0.13, 5.948], [9.101, 6.464, 11.584], [7.74, 1.018, 5.831], [6.879, 6.454, 6.974], [4.402, 2.863, 5.99], [0.426, 1.409, 6.819], [10.33, 10.229, 12.786], [3.821, 6.833, 6.263], [3.861, 0.31, 5.22], [8.056, 9.772, 18.755], [0.452, 2.221, 14.677], [8.003, 7.577, 6.646], [0.567, 2.962, 7.21], [3.082, 6.84, 7.741], [1.333, 2.678, 10.246], [7.867, 2.301, 6.818], [8.279, 9.181, 8.843], [9.19, 0.723, 5.077], [6.716, 6.516, 8.594], [3.444, 5.372, 5.636], [4.472, 10.071, 8.27], [1.948, 3.514, 6.636], [4.801, 8.014, 15.404], [4.446, 0.101, 9.767], [2.856, 9.693, 5.866], [0.649, 4.817, 14.986], [8.259, 2.879, 11.381], [3.412, 5.784, 8.893], [6.09, 8.139, 10.798], [7.404, 1.121, 15.604], [8.104, 3.951, 8.837], [0.556, 2.949, 8.828], [3.469, 4.04, 6.586], [10.226, 9.869, 10.221], [7.447, 10.14, 6.613], [3.691, 2.569, 15.304], [8.964, 9.974, 17.402], [5.161, 9.867, 12.591], [1.124, 5.397, 10.901], [0.86, 3.839, 11.326], [3.98, 4.497, 8.091], [5.157, 0.792, 7.444], [2.059, 5.387, 9.618], [9.682, 6.675, 13.107], [6.515, 9.138, 12.019], [7.414, 4.981, 6.55], [8.721, 9.334, 10.347], [8.729, 7.922, 11.087], [7.096, 4.6, 19.112], [2.878, 0.181, 14.213], [7.593, 7.869, 19.491], [0.018, 9.922, 17.919], [9.588, 8.294, 20.301], [5.504, 5.281, 14.535], [6.594, 4.438, 17.279], [2.625, 2.574, 20.196], [3.946, 5.592, 16.432], [5.145, 0.307, 18.59], [2.353, 9.477, 23.935], [1.508, 2.01, 17.541], [2.35, 2.793, 22.409], [0.249, 10.092, 20.06], [5.85, 8.041, 22.415], [1.112, 6.389, 13.971], [4.101, 6.638, 21.929], [5.855, 2.989, 20.247], [9.352, 9.473, 23.94], [7.6, 9.16, 22.122], [2.35, 1.416, 23.882], [8.351, 6.089, 19.208], [2.208, 7.821, 20.364], [4.103, 0.127, 23.506], [3.224, 1.13, 18.65], [5.203, 9.184, 17.126], [2.351, 6.667, 23.884], [0.601, 9.16, 22.119], [0.604, 6.639, 21.928], [2.095, 10.36, 19.611], [0.601, 3.91, 22.116], [5.851, 2.793, 22.409], [7.602, 0.126, 23.508], [2.348, 4.225, 23.936], [7.599, 6.64, 21.928], [4.173, 3.041, 18.003], [4.1, 1.389, 21.925], [7.601, 5.376, 23.508], [0.603, 1.388, 21.924], [9.351, 2.792, 22.409], [9.729, 1.217, 19.732], [5.852, 4.221, 23.938], [5.784, 8.107, 20.346], [4.1, 5.377, 23.51], [7.602, 1.388, 21.925], [5.007, 3.901, 16.31], [0.602, 5.376, 23.507], [9.351, 6.663, 23.882], [0.789, 6.251, 19.736], [4.101, 3.911, 22.121], [0.981, 8.161, 14.851], [9.351, 8.042, 22.413], [2.725, 5.493, 19.589], [4.104, 9.163, 22.118], [9.351, 1.412, 23.878], [6.494, 7.947, 17.823], [2.352, 8.043, 22.412], [4.021, 7.164, 19.707], [0.602, 0.127, 23.505], [5.32, 5.543, 19.584], [3.998, 3.94, 19.783], [0.696, 7.048, 18.022], [5.85, 9.471, 23.943], [3.028, 0.025, 16.861], [9.352, 4.223, 23.936], [3.183, 6.659, 14.087], [2.131, 1.469, 15.628], [3.67, 8.144, 18.007], [10.246, 2.806, 18.447], [5.852, 1.411, 23.876], [7.602, 3.911, 22.119], [5.848, 6.662, 23.884], [0.219, 4.377, 19.414], [6.163, 0.05, 15.814], [8.241, 2.994, 19.064], [1.655, 8.572, 17.021], [8.895, 3.636, 14.057], [9.661, 3.476, 16.678], [6.521, 2.496, 15.274], [8.374, 0.992, 16.949], [9.111, 8.893, 14.084], [4.936, 1.034, 14.13], [2.062, 9.428, 11.547], [8.825, 8.979, 16.187], [7.628, 10.177, 11.258], [4.846, 2.058, 10.541], [5.388, 2.423, 12.649], [7.162, 1.209, 19.574], [6.779, 3.968, 13.21], [9.555, 1.858, 12.798], [3.259, 8.825, 13.158], [1.734, 6.267, 12.084]]}, "structure_after_r2SCAN": {"cell_angstrom": [10.5, 10.5, 29.0], "elements": "Si Si O O O Si O Si Si O O Si O O Si O O O O O O Si O O Si Si Si Si O O O Si O O O O Si O Si O O O O O Si O O O Si O O Si O Si O O Si O O O Si O Si O O O O O Si O Si O Hf O Hf O O O O O O O O O Hf Hf Hf Hf O O O O O O O Hf Hf Hf O O O O O Hf Hf O O O O Hf O Hf O O O Hf O Hf Hf O Hf O O Hf O O O O Hf Hf Hf O Hf O O O O O Hf O Hf O O O O O O Y O O O O Y Eu O O O Y O Y Y Eu Y O", "tags": "11010011101110000100101101000010011000100000001101111100010111110011101111111111112121212122211211222122222122221212212212121221212111212111122211111111111111111111", "positions_angstrom": [[10.063, 3.578, 15.155], [5.653, 7.506, 9.373], [6.332, 1.3, 5.057], [10.121, 5.9, 10.485], [5.314, 8.679, 8.264], [4.929, 1.329, 5.91], [7.18, 8.39, 13.242], [7.544, 4.048, 10.35], [0.744, 10.229, 11.406], [9.841, 3.925, 6.784], [5.966, 3.931, 10.347], [4.374, 6.398, 15.132], [2.914, 2.641, 10.096], [1.359, 10.039, 5.303], [8.41, 9.022, 7.251], [3.289, 8.158, 5.484], [5.456, 6.79, 6.28], [7.798, 5.412, 11.396], [3.045, 9.826, 7.496], [9.927, 9.384, 6.822], [4.428, 6.54, 9.86], [8.284, 3.799, 7.245], [0.853, 1.368, 11.149], [8.198, 0.701, 14.241], [10.483, 0.13, 5.948], [9.061, 6.447, 11.575], [7.74, 1.018, 5.831], [6.879, 6.454, 6.974], [4.402, 2.863, 5.99], [0.426, 1.409, 6.819], [10.333, 10.201, 12.764], [3.821, 6.833, 6.263], [3.861, 0.31, 5.22], [8.063, 9.713, 18.706], [0.423, 2.222, 14.658], [8.003, 7.577, 6.646], [0.567, 2.962, 7.21], [3.082, 6.84, 7.741], [1.351, 2.654, 10.229], [7.867, 2.301, 6.818], [8.279, 9.181, 8.843], [9.19, 0.723, 5.077], [6.716, 6.516, 8.594], [3.444, 5.372, 5.636], [4.472, 10.071, 8.27], [1.948, 3.514, 6.636], [4.656, 8.007, 15.359], [4.443, 0.101, 9.766], [2.856, 9.693, 5.866], [0.591, 4.812, 15.0], [8.147, 2.923, 11.366], [3.397, 5.779, 8.894], [6.125, 8.098, 10.781], [7.372, 1.096, 15.577], [8.104, 3.951, 8.837], [0.556, 2.949, 8.828], [3.469, 4.04, 6.586], [10.201, 9.902, 10.207], [7.447, 10.14, 6.613], [3.646, 2.571, 15.273], [8.961, 9.938, 17.351], [5.086, 9.782, 12.56], [1.084, 5.367, 10.879], [0.852, 3.803, 11.314], [3.98, 4.497, 8.091], [5.157, 0.792, 7.444], [2.032, 5.392, 9.606], [9.645, 6.615, 13.1], [6.469, 9.105, 12.008], [7.414, 4.981, 6.55], [8.707, 9.34, 10.349], [8.781, 7.941, 11.113], [7.062, 4.526, 19.1], [2.783, 0.185, 14.17], [7.552, 7.82, 19.384], [0.013, 9.882, 17.869], [9.567, 8.181, 20.207], [5.474, 5.27, 14.551], [6.565, 4.286, 17.287], [2.585, 2.496, 20.13], [3.947, 5.562, 16.466], [5.114, 0.26, 18.53], [2.316, 9.337, 23.834], [1.477, 1.948, 17.501], [2.314, 2.652, 22.309], [0.241, 10.017, 20.002], [5.813, 7.901, 22.314], [1.07, 6.346, 13.954], [4.064, 6.498, 21.828], [5.815, 2.906, 20.174], [9.315, 9.333, 23.839], [7.564, 9.02, 22.022], [2.313, 1.276, 23.781], [8.264, 6.05, 19.074], [2.178, 7.741, 20.278], [4.066, -0.013, 23.406], [3.194, 1.081, 18.598], [5.142, 9.183, 17.078], [2.314, 6.527, 23.784], [0.564, 9.02, 22.019], [0.567, 6.499, 21.828], [2.069, 10.29, 19.535], [0.564, 3.77, 22.016], [5.814, 2.653, 22.309], [7.565, -0.014, 23.407], [2.312, 4.085, 23.835], [7.562, 6.5, 21.828], [4.119, 2.981, 17.961], [4.063, 1.249, 21.825], [7.565, 5.236, 23.408], [0.567, 1.248, 21.823], [9.314, 2.652, 22.308], [9.723, 1.147, 19.667], [5.816, 4.081, 23.838], [5.75, 7.989, 20.258], [4.064, 5.236, 23.41], [7.566, 1.248, 21.824], [4.966, 3.853, 16.301], [0.565, 5.236, 23.406], [9.315, 6.523, 23.782], [0.764, 6.215, 19.632], [4.065, 3.771, 22.021], [1.029, 8.153, 14.757], [9.314, 7.902, 22.313], [2.685, 5.424, 19.513], [4.067, 9.023, 22.017], [9.314, 1.272, 23.777], [6.464, 7.961, 17.722], [2.315, 7.903, 22.312], [3.987, 7.078, 19.618], [0.565, -0.013, 23.405], [5.27, 5.452, 19.5], [3.948, 3.884, 19.736], [0.706, 7.009, 17.916], [5.814, 9.33, 23.843], [3.039, 0.015, 16.799], [9.315, 4.083, 23.836], [3.123, 6.534, 14.087], [2.097, 1.465, 15.585], [3.645, 8.118, 17.965], [10.233, 2.757, 18.411], [5.815, 1.271, 23.776], [7.565, 3.771, 22.019], [5.812, 6.522, 23.784], [0.197, 4.349, 19.334], [6.138, 0.02, 15.792], [8.261, 2.967, 19.095], [1.655, 8.56, 16.955], [8.861, 3.642, 14.047], [9.606, 3.415, 16.665], [6.486, 2.473, 15.261], [8.342, 0.955, 16.928], [9.091, 8.861, 14.024], [4.901, 1.0, 14.066], [2.043, 9.35, 11.52], [8.846, 8.957, 16.122], [7.592, 10.159, 11.264], [4.867, 2.076, 10.493], [5.42, 2.444, 12.596], [7.166, 1.156, 19.481], [6.766, 3.99, 13.227], [9.526, 1.857, 12.729], [3.15, 8.762, 13.212], [1.67, 6.236, 12.076]]}, "run_times": ["melt and quench of 2 cells with the learned potential PET-MAD, 64 runs (164 atoms): 2,312 to 5,777 s each on 4 vCPUs (AMD EPYC, Intel Xeon).", "r²SCAN relaxation in VASP, 128 runs (164 atoms): 1,114 to 4,416 s each on 16 vCPUs (AMD EPYC, Intel Xeon).", "HSE06 single point in VASP, 4 runs (164 atoms): 1,417 to 2,151 s each on 16 vCPUs (AMD EPYC)."]}